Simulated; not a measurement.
{"formula": "InTe", "space_group": "R-3m", "property": "orbital make-up of the electronic states", "method": {"name": "r²SCAN+rVV10, with Löwdin's projections of the states", "program": "our DFT code", "known_error": "In our tests on 61 crystals, our DFT code and VASP agreed within 0.05 eV on a centre and 1 point on a share nine times in ten, but another choice of orbitals often changes a share by 10 to 60% of itself, and typically moves a centre by 0.1 eV, or by 0.3 for an early metal's d and 0.7 for a metal's p."}, "notes": ["Our DFT code projects the states on free atoms' orbitals, made orthogonal by Löwdin's method, and our own script averages over energy, so counts and shares are approximate.", "A shell's centre is the mean energy of the middle 80% of its filled states, over all its element's atoms, and its marks are the means around their 10% and 90% points. Its count includes its share of the bonds, so a formally empty shell has one too.", "Energies are from the valence-band top, and states are counted down to −17 eV. A shell may have gaps between its marks, so its centre is a mean and needn't be a level. Weight in a distant band can pull a mark far out, and the centre too.", "The shares of the highest filled and the lowest empty state are means over any states that are degenerate with them. Those within 0.3 eV can differ, since a flatter band nearby can outweigh that state.", "The rest of the states lies in shells that aren't named, such as most elements' outer s, or in no orbital, as between the atoms.", "These states are calculated without spin–orbit coupling, which would split In 5p and Te 5p.", "The remaining notes are on the crystal's structure and ground state.", "Without spin–orbit coupling, a narrow gap in r²SCAN+rVV10 of a compound of Sb, Te, Hg or Tl can be too wide as well as too narrow."], "structure": {"cell": {"a": 4.317, "c": 26.71}, "sites": [["In", "6c", 0, 0, 0.052], ["Te", "6c", 0, 0, 0.2298]], "relaxed_in": "r²SCAN+rVV10", "starting_structure": "a calculated one from the Alexandria database"}, "values": {"filled_shells": {"In 5s": {"electrons_per_atom": 1.2, "centre_eV": -5.98, "lower_mark_eV": -9.9, "upper_mark_eV": -3.1}, "In 5p": {"electrons_per_atom": 1.8, "centre_eV": null, "lower_mark_eV": null, "upper_mark_eV": -1.5}, "Te 5s": {"electrons_per_atom": 1.7, "centre_eV": -11.32, "lower_mark_eV": -12.2, "upper_mark_eV": -7.5}, "Te 5p": {"electrons_per_atom": 4.3, "centre_eV": -2.78, "lower_mark_eV": -5.6, "upper_mark_eV": -1.4}}, "shares_within_0.3_eV_of_the_valence_band_top_percent": {"Te 5p": 70, "In 5p": 20, "In 5s": 5, "Te 5s": 2, "the rest": 2}, "shares_within_0.3_eV_of_the_conduction_band_bottom_percent": {"In 5s": 49, "Te 5p": 37, "In 5p": 3, "Te 5s": 3, "the rest": 8}, "shares_of_the_highest_filled_state_percent": {"Te 5p": 70, "In 5p": 23, "Te 5s": 2, "In 5s": 2, "the rest": 2}, "shares_of_the_lowest_empty_state_percent": {"In 5s": 51, "Te 5p": 37, "Te 5s": 3, "In 5p": 2, "the rest": 8}}, "ground_state": {"method": "r²SCAN+rVV10", "program": "our DFT code", "energy_above_hull_meV_per_atom": 0, "magnetic_order": "none"}, "notes_on_the_results": {"notes": ["Part of In 5p lies far down, among the s bands, which pull its lower mark down to −11.4 eV, and can pull its centre too, which comes out at −4.05 eV, so neither is given as a value."]}, "run_times": {"this_property": ["Our DFT code, r²SCAN+rVV10 single point with density of states (4 atoms, 8×8×8 k-mesh, 15×15×15 k-mesh for the density of states): 12 s on 16 vCPUs (AMD EPYC)."]}}